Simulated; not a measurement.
{"step": "CoH(PF3)3* → CoH(PF3)2* + PF3*", "face": "CoSi₂(110)", "about": "Part of a network of reactions for the thermal atomic layer deposition of CoSi2 on itself. The slab was cut from the crystal at rev-vdW-DF2's lattice (a = 5.349 Å), and is 7.6 Å thick, with its lowest 60% of atoms held and Co and Si outermost. In rev-vdW-DF2 its surface energy is 16% above that of the lowest face that was tried, (111), at chemical potentials midway between those of the film's equilibria with its two neighbouring solids. In rev-vdW-DF2's tests of this slab with Cl, CO and an adatom, a finer k-mesh than the energies' moved an energy of adsorption by up to 0.03 eV (1.8%), a wider cell (where the site was the same) by 0.02 eV (1.3%), and more held layers by 0.03 eV (1.8%), where the percentages are of those energies' mean size.", "method": "Plane-wave PAW DFT in our DFT code. rev-vdW-DF2 made the structures and vibrations, from starts that learned potentials proposed, and r²SCAN+rVV10, optB88-vdW and RPBE are single points on those structures. optB88-vdW is close kin to rev-vdW-DF2, so their agreement shows little, and RPBE has no dispersion, so it binds large fragments too weakly. A star marks what is adsorbed. Each fragment is alone in its cell on a clean face, where a film that grows is crowded and rough. Energies are electronic, with no zero-point energy unless they say so. The slab is Co40Si80, with its lowest 72 atoms held, in a cell of 1.62 nm² by 25 Å, with a dipole correction. Its k-mesh is 2×2 shifted for structures and 2×2 shifted for energies, which are extrapolated from a Gaussian smearing of 0.2 eV. Each energy had a search for lower electronic states. rev-vdW-DF2's also tested for a magnet, and the other methods have spin only where it found one. Wavenumbers are with the slab held still, so by the reduced mass the stretch of a bond to one of its atoms is too low, by up to about half where that atom is much the lighter. Reactants and products are each at their lowest found, and apart, from runs that aren't among those timed here. Atoms count as bonded within 1.22 times the sum of their covalent radii plus 0.1 Å, and hollows of different stacking aren't told apart.", "search": "The learned potential PET-MAD began 18 scans and 40 guesses with the bonds half made, and refined the lowest, which it also tried at 24 other places. Another learned potential climbed from 32 copies of the lowest tops. DFT tried 2 of the lowest paths, and a lower one may exist. Moves between sites and conformers are taken to be faster than the step. One calculator jumped between all these structures, which is the likely cause of any warning on its trajectory's energy.", "known_errors": ["Against 15 barriers of small molecules on Ru, Rh, Ir and NiAl, derived from measurements (three are those of functionals that match molecular beams, one of them RPBE), the mean absolute error was 0.41 eV (46% of the mean size) in rev-vdW-DF2, 0.50 (55%) in r²SCAN+rVV10, 0.35 (39%) in optB88-vdW and 0.16 (18%) in RPBE. On average rev-vdW-DF2 put the 7 from the gas 0.56 eV (77%) too low, the 5 splittings on the surface 0.29 eV (31%) too low and the 3 recombinations 0.28 eV (22%) too high. In rev-vdW-DF2, 29 differences between them of over 0.2 eV (0.87 on average) were 58% off, and 86% had the right sign. So rev-vdW-DF2 missed our pass mark (0.2 eV and 25%, with differences under 50% off and 85% right in sign). RPBE met it. Trends between faces are barely tested. No measured case had a halogen, a precursor or a large ligand, or was on Mo or a silicide.", "In all 26 whole reactions that were checked against tabulated enthalpies (of metal halides, carbonyls and RuO₄), all four methods put the way from the gaseous precursor to the film too far uphill, by a mean 1.6 to 1.9 eV a molecule (47% to 57% of the mean size). Their spread doesn't show this error, and how it's shared among the steps is unknown.", "A random 162 steps were searched again on PET-MAD alone, about three times as hard and from another seed. In rev-vdW-DF2 its top was over 0.1 eV lower (about 14% of a typical barrier) in 24, and that much higher in 11. Only 10 of the lower ones were converged saddles that lead to the products, and those were at most 0.5 eV lower.", "As a test of the program alone, VASP made r²SCAN+rVV10 single points on the same structures for 1099 steps of smaller fragments without spin. Its barriers differed from our DFT code's by a mean 0.004 eV (0.6% of their mean size), and by at most 0.03."], "outcome": "The top is a saddle that was converged on DFT's forces, with a negative curvature along its mode. DFT relaxations from its two sides gave the structures before and after it. Those could stop at 0.05 eV/Å, so either may be a shelf and no true minimum.", "top_above_the_reactants_eV": {"rev-vdW-DF2": 0.81, "r²SCAN+rVV10": 1.04, "optB88-vdW": 0.73, "RPBE": 0.65, "range": "0.39 eV, 48% of their mean size (0.31 eV without RPBE)"}, "reaction_energy_eV": {"rev-vdW-DF2": -0.53, "r²SCAN+rVV10": -0.5, "optB88-vdW": -0.54, "RPBE": -0.78, "range": "0.28 eV, 48% of their mean size (0.04 eV without RPBE)", "signs": "agree"}, "rates": {"about": "By transition-state theory, at kT/h over the highest in free energy of the top and the two sides, with no tunnelling, diffusion or count of equivalent paths. Where two fragments meet, a constant is per site, and is to be multiplied by both coverages. The adsorbate's atoms vibrate harmonically on a rigid slab, with imaginary modes and those under 50 cm⁻¹ raised to that, which understates the entropy of what is loosely bound.", "°C": [200, 300, 400], "forward": {"rev-vdW-DF2_zero_point_change_to_the_top_eV": -0.06, "rev-vdW-DF2_prefactor_over_the_top_at_300_°C_per_s": "1.7e+13", "log10_rate_constant_per_s": {"rev-vdW-DF2": [5.1, 6.6, 7.6], "r²SCAN+rVV10": [2.7, 4.6, 5.9], "optB88-vdW": [6.0, 7.3, 8.3], "RPBE": [6.9, 8.0, 8.8], "range": [4.2, 3.4, 2.9], "range_without_RPBE": [3.3, 2.7, 2.4]}}, "backward": {"rev-vdW-DF2_zero_point_change_to_the_top_eV": -0.03, "rev-vdW-DF2_prefactor_over_the_top_at_300_°C_per_s": "2.9e+12", "log10_rate_constant_per_s": {"rev-vdW-DF2": [-1.6, 0.9, 2.6], "r²SCAN+rVV10": [-3.6, -0.8, 1.2], "optB88-vdW": [-0.7, 1.6, 3.3], "RPBE": [-2.4, 0.2, 2.0], "range": [2.9, 2.4, 2.1], "range_without_RPBE": [2.9, 2.4, 2.1]}}}, "in_rev-vdW-DF2": {"apart": {"CoH(PF3)3*": "Co to 2 Co and 2 Si; P to 1 Co; H to 1 Co", "CoH(PF3)2*": "Co to 2 Co and 2 Si; H to 1 Co", "PF3*": "P to 1 Co"}, "along_the_path": {"before": {"eV_against_the_top_on_the_structures_mesh": -0.81, "parting_Co1–P3_Å": 2.8, "bonded": "Co to 2 Co and 2 Si; P to 1 Co; H to 1 Co"}, "top": {"eV_against_the_top_on_the_structures_mesh": 0.0, "parting_Co1–P3_Å": 3.51, "bonded": "Co to 1 Co and 1 Si; P to 1 Co; H to 1 Co and 1 Si"}, "after": {"eV_against_the_top_on_the_structures_mesh": -0.43, "parting_Co1–P3_Å": 4.61, "bonded": "Co to 2 Si; P to 1 Co; H to 1 Co and 1 Si"}}, "at_the_top": {"bonds_to_the_slab_Å": {"Co1–Si(s)": [2.25], "Co1–Co(s)": [2.5], "P3–Co(s)": [2.1], "H14–Co(s)": [1.7], "H14–Si(s)": [1.9]}, "own_bonds_Å": {"F2–P3": 1.58, "P3–F4": 1.58, "P3–F5": 1.59, "Co1–P7": 2.08, "F6–P7": 1.58, "P7–F8": 1.59, "P7–F9": 1.58, "Co1–P11": 2.08, "F10–P11": 1.58, "P11–F12": 1.58, "P11–F13": 1.58, "Co1–H14": 1.63}, "bader_charge_e": -0.48, "bader_charges_e": {"Co1": 0.01, "F2": -0.8, "P3": 2.3, "F4": -0.8, "F5": -0.8, "F6": -0.79, "P7": 2.3, "F8": -0.81, "F9": -0.8, "F10": -0.8, "P11": 2.36, "F12": -0.8, "F13": -0.78}, "work_function_eV": {"clean": 5.1, "with_it": 5.44}, "d_band_centre_of_the_bonded_atoms_when_clean_eV": -1.15, "largest_move_of_a_slab_atom_Å": 0.19, "wavenumbers_cm-1": "23i 22 26 35 39 47 54 60 79 84 96 132 169 179 181 191 200 203 218 303 324 341 342 352 354 362 368 480 486 495 527 780 784 792 800 802 810 813 823 855 1031 1186", "structure_Å": "Co1 0.00 0.00 1.93; F2 4.29 2.44 2.91; P3 3.09 1.63 2.27; F4 3.26 0.33 3.15; F5 1.95 2.32 3.14; F6 -0.93 1.15 4.73; P7 -1.07 1.29 3.16; F8 -2.65 1.17 3.10; F9 -0.96 2.87 3.12; F10 1.85 -2.34 3.08; P11 0.57 -1.44 3.32; F12 -0.45 -2.60 3.63; F13 0.91 -1.03 4.80; H14 -0.68 -1.24 1.11; Co(s) 0.62 -1.56 0.07; Si(s) 0.71 0.80 -0.05; Co(s) 2.92 1.51 0.18; Si(s) -1.58 -2.43 -0.06"}}, "notes": ["Whatever has over nine atoms other than H is in a wider cell than the rest. Each energy is taken against its own cell's clean slab."], "run_times": ["a search for a fragment's poses with the learned potential PET-MAD (134 atoms): 1,760 s on 16 vCPUs (AMD EPYC).", "a search for a step's saddles with the learned potential PET-MAD (134 atoms): 3,478 s on 16 vCPUs (Intel Xeon).", "rev-vdW-DF2 search for a saddle and its ends in our DFT code, with the learned potential PET-MAD choosing the steps (134 atoms): 4,473 s on 16 vCPUs (AMD EPYC).", "rev-vdW-DF2 relaxation of a slab in our DFT code (120 atoms): 55 s on 16 vCPUs (AMD EPYC).", "rev-vdW-DF2 single point on a slab in our DFT code, with a search for lower electronic states, 3 runs (120 to 134 atoms): 35 to 497 s each on 16 vCPUs (AMD EPYC).", "r²SCAN+rVV10 single point on a slab in our DFT code, with a search for lower electronic states, 2 runs (120 to 134 atoms): 339 to 798 s each on 16 vCPUs (Intel Xeon).", "optB88-vdW single point on a slab in our DFT code, with a search for lower electronic states, 2 runs (120 to 134 atoms): 44 to 57 s each on 16 vCPUs (AMD EPYC).", "RPBE single point on a slab in our DFT code, with a search for lower electronic states, 2 runs (120 to 134 atoms): 43 to 92 s each on 16 vCPUs (Intel Xeon).", "searches for saddles and their ends with a learned potential, and not DFT (134 atoms): 23 s on one shared H100.", "rev-vdW-DF2 force constants of an adsorbate by finite differences in our DFT code, 3 runs (134 atoms): 527 to 1,080 s each on 16 vCPUs (AMD EPYC, Intel Xeon)."]}